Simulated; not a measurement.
{"material": "amorphous SiO₂/largely crystalline HfO₂ with an oxide layer of 50% Dy and 50% In, at 3.6×10¹⁴ cations/cm²", "family": "thinner and thicker dipole layers between amorphous silica and largely crystalline hafnia", "design": {"dopant": "Dy", "codopant": "In", "share": 50, "cations": 4}, "added_cations_1e14_per_cm2": {"Dy": 1.81, "In": 1.81}, "method": "Learned potentials made this structure. NEP89 quenched the two films, and PET-MAD relaxed them, and then, with every mass set to 25 u, melted the middle of the stack at 5000 K, held it at 3200 K for 4.5 ps, cooled it to 1400 K in 9 ps and then to 100 K, and relaxed it. r²SCAN in our DFT code at 500 eV (PAW, Γ point, dipole correction) then relaxed it for up to 12 steps, towards 0.12 eV/Å. Atoms tagged 0 stayed where the potentials put them, and those tagged 2 moved as one body. The undoped stacks' and crystalline oxides' values were calculated beforehand in our DFT code, with the same PAW files. A threshold shift is the vacuum step of a blank, which is the same stack with a layer of HfO₂, less this stack's. The learned potential is poor for open 4f shells, so it melted Y in place of Dy, and only the DFT relaxation tells the two apart. There Dy is trivalent, with its 4f electrons held in the core, so their levels are left out of the gap. The blank's layer has as many cations as this one. What HSE06 adds to the blank is taken from a blank with eight. No cell was tested for whether bonds still join the silica to the hafnia.", "check_against_measurements": "At this dose the method failed its check. With La, Al and Y, mean shifts from the blank were 0.165 V off, where predicting no shift gives 0.166, though the three came out in the measured order. From the stack with no layer, which wasn't the check's zero, they were 0.05 V off. The measured values were interpolated or scaled from other doses, and the other elements and quantities are unchecked at this one. Measured with Dy alone, in other stacks: about −0.25 V from a 1 nm cap, of which an unknown share reached the interface (Van Elshocht et al., Journal of Vacuum Science and Technology B 27, 209, 2009). No measured shift was compared for In.", "limits": "There is no silicon channel, gate metal or fixed charge, and the layer was put at the interface by hand. The potentials have no explicit long-range electrostatics. PET-MAD's energies favour large dipoles more than r²SCAN's do, so it probably exaggerates differences between layers. The slab's free faces can set its gap. The melt's height is fixed by an assumed volume for each oxide, which the added thickness mostly repeats.", "note": "This is one small glass. Its step scatters from glass to glass by 0.6 to 1.2 V, depending on the layer, so only the mean of many is a prediction. A state's shares are as our DFT code divides it among the atoms, and another division would give other shares.", "caution": "Some of these results are doubtful; see the notes after them.", "zero_of_the_shifts": "The blank only adds HfO₂ to HfO₂, which should shift nothing, yet its vacuum step lies 0.21 ± 0.05 V from that of the stack with no layer, for an unknown cause. So the zero of these shifts is unsure by about that much, and those from the blank were mostly more negative than the measured ones. This layer's mean shift is negative from the blank and positive from the stack with no layer, so the calculation doesn't show which way it moves a threshold.", "threshold_shift_of_all_cells_V": {"mean": -0.118, "standard_error": 0.064, "cells": 128, "mean_from_the_stack_with_no_layer": 0.095}, "r2SCAN": {"vacuum_step_hafnia_less_silica_eV": -1.222, "slab_gap_eV": 3.229, "highest_filled_state_shares": {"O": 0.95, "Si": 0.03, "Hf": 0.01, "Dy": 0.01, "In": 0.0}, "lowest_empty_state_shares": {"O": 0.51, "Si": 0.08, "Hf": 0.01, "Dy": 0.01, "In": 0.4}, "threshold_shift_V": -0.006, "largest_force_left_eV_per_angstrom": 0.073, "dopants": {"Dy": {"effective_coordination_number": 4.55, "oxygen_bond_angstrom": 2.233, "share_of_its_oxygens_on_Si": 0.78, "share_of_its_oxygens_on_Hf": 0.33}, "In": {"effective_coordination_number": 4.51, "oxygen_bond_angstrom": 2.126, "share_of_its_oxygens_on_Si": 0.6, "share_of_its_oxygens_on_Hf": 0.4}}, "Si_O_Si_bridges": 38, "oxygens_on_one_Si": 20, "O_O_bonds": 0}, "structure_from_the_learned_potentials": {"cell_angstrom": [10.5, 10.5, 28.0], "elements": "O Si Si O O O Si O O O O Si O Si Si O Si Si O O O Si Si O O O O O O O O O Si O O O Si Si O O O Si O O O O Si O Si O Si O O O O Si O O Si Si O O Si Si O O Si O Si O O O Hf O O Hf O O Hf O O O Hf Hf Hf O O Hf O O Hf O O Hf O O O Hf O O O O O O Hf Hf O O O O O O O O O O O Hf Hf O O O O O O Hf Hf O O Hf O O Hf Hf Hf O O O O Hf O Hf Hf Hf O Dy O In O Dy O In O O", "tags": "1101111001111010111110111011011110010100000000110000011001111100100100001221221122211221221112221111111221112112122212211121221222112222211112211111111111", "positions_angstrom": [[1.899, 2.698, 9.57], [1.768, 8.154, 9.605], [0.545, 3.571, 8.977], [3.718, 1.12, 14.418], [10.229, 4.018, 10.284], [5.049, 6.224, 11.984], [2.268, 6.556, 15.307], [4.433, 6.752, 5.39], [5.133, 9.379, 5.886], [8.706, 9.434, 10.513], [4.881, 5.623, 9.586], [9.326, 7.967, 10.781], [8.51, 3.103, 12.192], [8.955, 9.348, 7.026], [5.406, 8.53, 14.049], [5.259, 4.156, 5.446], [8.207, 8.455, 13.539], [5.189, 0.848, 15.062], [8.829, 5.864, 16.906], [4.56, 1.698, 9.912], [8.706, 6.761, 9.85], [8.358, 6.497, 8.28], [9.728, 0.352, 14.721], [8.658, 9.992, 13.872], [3.005, 5.598, 14.212], [4.256, 7.725, 7.827], [0.401, 7.953, 10.433], [6.656, 8.505, 12.991], [6.817, 6.023, 8.204], [2.811, 1.566, 11.857], [8.206, 7.69, 14.943], [4.082, 8.744, 13.139], [5.695, 0.528, 9.607], [9.848, 2.943, 8.003], [9.446, 10.3, 8.24], [9.358, 1.972, 14.774], [4.066, 5.213, 5.824], [9.924, 2.846, 11.445], [5.896, 3.523, 7.856], [5.955, 1.586, 5.931], [10.474, 4.151, 5.713], [6.244, 3.152, 6.31], [1.408, 8.662, 8.063], [2.59, 8.597, 5.823], [10.284, 9.016, 6.101], [8.441, 7.936, 7.6], [5.214, 4.655, 11.497], [9.754, 1.419, 10.531], [6.064, 0.06, 6.544], [7.864, 3.404, 6.124], [1.165, 8.214, 6.53], [2.559, 4.74, 5.376], [1.379, 4.453, 7.879], [7.296, 0.981, 9.634], [0.632, 2.967, 12.491], [1.242, 4.994, 6.328], [0.971, 6.608, 6.359], [2.536, 6.687, 9.446], [3.217, 2.408, 10.536], [8.809, 0.352, 9.708], [5.55, 9.74, 10.53], [6.442, 4.186, 10.425], [9.262, 3.897, 6.788], [3.867, 6.323, 8.617], [2.727, 8.984, 10.622], [5.434, 0.229, 8.044], [4.122, 8.143, 6.229], [9.079, 7.728, 12.367], [6.134, 4.733, 8.917], [9.126, 5.378, 7.43], [7.634, 10.082, 6.387], [3.843, 5.244, 7.423], [5.413, 10.33, 18.387], [5.564, 7.562, 20.807], [5.563, 10.286, 20.614], [7.74, 2.996, 13.99], [9.064, 7.562, 20.806], [7.316, 5.076, 22.568], [2.218, 4.901, 18.537], [2.068, 0.762, 16.871], [9.066, 10.285, 20.614], [0.313, 2.635, 22.618], [9.064, 3.783, 22.195], [8.827, 4.698, 18.515], [7.308, 7.15, 16.628], [3.813, 5.077, 22.569], [9.062, 2.312, 20.806], [3.338, 2.427, 16.802], [3.813, 7.885, 22.62], [7.313, 2.634, 22.624], [9.176, 10.125, 18.373], [0.246, 0.928, 18.892], [7.247, 6.188, 18.97], [9.065, 9.032, 22.197], [0.314, 7.884, 22.62], [0.315, 10.327, 22.571], [5.526, 7.199, 14.97], [0.334, 2.071, 16.709], [0.554, 8.878, 18.286], [3.754, 3.863, 11.183], [4.006, 3.717, 18.253], [7.182, 3.552, 18.625], [0.352, 5.864, 18.819], [0.313, 5.077, 22.569], [2.064, 3.782, 22.195], [5.261, 5.101, 14.659], [1.651, 3.134, 17.947], [8.597, 8.403, 17.611], [7.314, 10.325, 22.571], [3.65, 9.012, 18.376], [5.565, 9.777, 15.037], [9.066, 5.036, 20.611], [3.799, 0.994, 18.99], [2.065, 10.285, 20.614], [5.564, 5.036, 20.612], [5.564, 2.311, 20.808], [4.314, 3.584, 15.455], [5.564, 3.783, 22.195], [7.313, 6.447, 21.095], [5.613, 3.996, 12.951], [5.578, 5.826, 16.881], [7.327, 0.428, 18.785], [2.064, 2.311, 20.806], [9.708, 0.21, 16.412], [3.814, 2.635, 22.621], [3.814, 1.196, 21.097], [5.691, 4.744, 18.601], [7.314, 7.884, 22.622], [2.063, 5.036, 20.612], [2.064, 9.032, 22.196], [5.92, 8.522, 17.48], [3.864, 6.259, 18.991], [0.313, 6.446, 21.094], [5.565, 9.033, 22.197], [0.312, 1.196, 21.095], [2.063, 7.563, 20.804], [3.814, 10.326, 22.572], [5.056, 1.086, 16.712], [6.409, 1.641, 14.4], [2.025, 10.216, 18.519], [2.572, 5.883, 16.824], [7.313, 1.197, 21.097], [3.813, 6.447, 21.094], [4.172, 7.436, 17.257], [0.695, 0.064, 14.155], [2.495, 3.279, 13.526], [1.685, 2.894, 15.459], [4.613, 8.108, 11.21], [0.695, 6.84, 15.269], [2.488, 10.307, 13.035], [7.168, 4.603, 14.95], [10.423, 7.262, 17.121], [3.068, 7.956, 15.658], [9.536, 3.228, 17.475]]}, "structure_after_r2SCAN": {"cell_angstrom": [10.5, 10.5, 28.0], "elements": "O Si Si O O O Si O O O O Si O Si Si O Si Si O O O Si Si O O O O O O O O O Si O O O Si Si O O O Si O O O O Si O Si O Si O O O O Si O O Si Si O O Si Si O O Si O Si O O O Hf O O Hf O O Hf O O O Hf Hf Hf O O Hf O O Hf O O Hf O O O Hf O O O O O O Hf Hf O O O O O O O O O O O Hf Hf O O O O O O Hf Hf O O Hf O O Hf Hf Hf O O O O Hf O Hf Hf Hf O Dy O In O Dy O In O O", "tags": "1101111001111010111110111011011110010100000000110000011001111100100100001221221122211221221112221111111221112112122212211121221222112222211112211111111111", "positions_angstrom": [[1.866, 2.619, 9.504], [1.786, 8.129, 9.59], [0.545, 3.571, 8.977], [3.698, 0.767, 14.254], [10.23, 3.993, 10.288], [5.016, 5.961, 12.059], [2.137, 6.228, 15.115], [4.433, 6.752, 5.39], [5.133, 9.379, 5.886], [8.744, 9.364, 10.515], [4.921, 5.703, 9.596], [9.361, 7.895, 10.761], [8.448, 3.026, 12.112], [8.955, 9.348, 7.026], [5.332, 8.227, 13.953], [5.259, 4.156, 5.446], [8.11, 8.183, 13.435], [5.167, 0.535, 14.903], [8.738, 5.469, 16.697], [4.541, 1.553, 9.929], [8.741, 6.705, 9.83], [8.358, 6.497, 8.28], [9.618, 0.06, 14.506], [8.486, 9.739, 13.712], [2.921, 5.284, 14.044], [4.256, 7.725, 7.827], [0.434, 7.918, 10.437], [6.561, 8.163, 12.855], [6.817, 6.023, 8.204], [2.725, 1.432, 11.761], [8.114, 7.407, 14.826], [4.012, 8.482, 13.058], [5.689, 0.407, 9.619], [9.848, 2.943, 8.003], [9.446, 10.3, 8.24], [9.28, 1.681, 14.598], [4.066, 5.213, 5.824], [9.883, 2.787, 11.405], [5.896, 3.523, 7.856], [5.955, 1.586, 5.931], [10.474, 4.151, 5.713], [6.244, 3.152, 6.31], [1.408, 8.662, 8.063], [2.59, 8.597, 5.823], [10.284, 9.016, 6.101], [8.441, 7.936, 7.6], [5.182, 4.435, 11.483], [9.746, 1.368, 10.498], [6.064, 0.06, 6.544], [7.864, 3.404, 6.124], [1.165, 8.214, 6.53], [2.559, 4.74, 5.376], [1.379, 4.453, 7.879], [7.278, 0.881, 9.683], [0.569, 2.867, 12.458], [1.242, 4.994, 6.328], [0.971, 6.608, 6.359], [2.519, 6.647, 9.423], [3.175, 2.282, 10.46], [8.804, 0.288, 9.714], [5.568, 9.554, 10.46], [6.405, 4.102, 10.384], [9.262, 3.897, 6.788], [3.867, 6.323, 8.617], [2.774, 8.911, 10.612], [5.434, 0.229, 8.044], [4.122, 8.143, 6.229], [9.069, 7.53, 12.304], [6.134, 4.733, 8.917], [9.126, 5.378, 7.43], [7.634, 10.082, 6.387], [3.843, 5.244, 7.423], [5.304, 9.93, 18.184], [5.441, 7.11, 20.583], [5.44, 9.834, 20.389], [7.654, 2.777, 13.877], [8.94, 7.11, 20.581], [7.192, 4.624, 22.344], [2.09, 4.501, 18.32], [1.969, 0.364, 16.649], [8.943, 9.833, 20.39], [0.19, 2.183, 22.394], [8.941, 3.331, 21.971], [8.712, 4.29, 18.291], [7.192, 6.752, 16.472], [3.69, 4.624, 22.344], [8.939, 1.859, 20.581], [3.242, 2.028, 16.621], [3.69, 7.432, 22.396], [7.19, 2.182, 22.4], [9.055, 9.738, 18.146], [0.139, 0.51, 18.679], [7.118, 5.771, 18.736], [8.942, 8.58, 21.973], [0.191, 7.432, 22.396], [0.192, 9.875, 22.347], [5.421, 6.902, 14.875], [0.246, 1.688, 16.497], [0.439, 8.482, 18.043], [3.72, 3.747, 11.054], [3.879, 3.319, 18.07], [7.06, 3.145, 18.348], [0.23, 5.462, 18.615], [0.19, 4.625, 22.344], [1.941, 3.33, 21.971], [5.137, 4.806, 14.525], [1.546, 2.725, 17.759], [8.475, 8.002, 17.46], [7.19, 9.873, 22.346], [3.534, 8.616, 18.187], [5.595, 9.473, 14.91], [8.942, 4.584, 20.387], [3.674, 0.588, 18.769], [1.942, 9.833, 20.389], [5.441, 4.584, 20.388], [5.441, 1.859, 20.584], [4.2, 3.258, 15.29], [5.441, 3.331, 21.971], [7.19, 5.995, 20.871], [5.557, 3.635, 12.858], [5.434, 5.439, 16.687], [7.209, 0.037, 18.59], [1.941, 1.858, 20.582], [9.599, -0.159, 16.186], [3.691, 2.183, 22.397], [3.69, 0.744, 20.872], [5.568, 4.321, 18.38], [7.191, 7.432, 22.398], [1.94, 4.584, 20.388], [1.941, 8.58, 21.972], [5.806, 8.121, 17.328], [3.737, 5.844, 18.775], [0.19, 5.994, 20.87], [5.442, 8.58, 21.973], [0.189, 0.744, 20.871], [1.94, 7.11, 20.58], [3.691, 9.874, 22.348], [4.988, 0.751, 16.545], [6.369, 1.368, 14.271], [1.905, 9.811, 18.294], [2.412, 5.522, 16.618], [7.19, 0.744, 20.873], [3.69, 5.995, 20.87], [4.045, 7.054, 17.074], [0.569, -0.228, 13.895], [2.449, 3.05, 13.432], [1.612, 2.52, 15.293], [4.688, 7.89, 11.172], [0.566, 6.484, 15.028], [2.427, 10.074, 12.83], [7.069, 4.373, 14.834], [10.303, 6.87, 16.9], [2.936, 7.614, 15.496], [9.444, 2.822, 17.288]]}, "notes_on_the_results": {"known_limit": "Where our DFT code holds a lanthanide's 4f shell in the core, it uses pslibrary's PAW files with an added f projector. That projector was set by agreement with VASP, so a repeat in VASP isn't wholly independent. "}, "run_times": ["melt and quench of 2 cells with the learned potential PET-MAD, 64 runs (154 atoms): 1,740 to 5,097 s each on 4 vCPUs (AMD EPYC, Intel Xeon).", "r²SCAN relaxation in our DFT code, 128 runs (154 atoms): 79 to 1,364 s each on 16 vCPUs (AMD EPYC, Intel Xeon).", "HSE06 single point in our DFT code, 4 runs (154 atoms): 399 to 471 s each on 16 vCPUs (AMD EPYC)."]}